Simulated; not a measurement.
{"formula": "TeSe2", "space_group": "C2", "property": "band gap", "method": {"name": "HSE06, without phonons or spin–orbit coupling, but for the values that name the coupling", "program": "dft", "known_error": "In our tests on 150 semiconductors to which it gave 1 to 4 eV, HSE06 missed the measured gap by 0.3 eV on average, and was up to about 1 eV too narrow in ionic ones."}, "notes": ["HSE06's band edges were sought on its k-mesh, at points where the ground state's bands lie at or near their edges, and where its own levels pointed to a narrower gap. So a place that symmetry doesn't fix is usually taken from those bands, and is only rough.", "The change that spin–orbit coupling makes to the gap is from HSE06 made self-consistent with it.", "In our tests on 16 gaps under 4 eV, HSE06 with the coupling was 0.2 eV narrower than measured on average, and it can be 1 eV narrower in an ionic crystal.", "Coordinates of k are in the reciprocal axes of the conventional cell."], "values": {"band_gap_eV": 1.17, "gap_type": "indirect", "valence_top_at": "near k = (0.83, 0.37, 0.47)", "conduction_bottom_at": "near k = (1, 0.33, −0.5)", "least_direct_gap_eV": 1.25, "least_direct_gap_at": "near k = (1, 0.31, −0.49)", "band_gap_with_spin_orbit_eV": 1.06, "least_direct_gap_with_spin_orbit_eV": 1.1}, "structure": {"cell": {"a": 7.601, "b": 4.257, "c": 5.345, "beta": 91.11}, "sites": [["Te", "2a", 0, 0, 0], ["Se", "4c", 0.1157, 0.6172, 0.6599]], "relaxed_in": "r²SCAN+rVV10", "starting_structure": "a calculated one from the Alexandria database"}, "ground_state": {"method": "r²SCAN+rVV10", "program": "dft", "energy_above_hull_meV_per_atom": 0, "band_gap_eV": 0.76, "band_gap_with_spin_orbit_eV": 0.67, "magnetic_order": "none"}, "notes_on_the_results": {"notes": ["At their nearest, the two edges' k-points lie 0.15 Å⁻¹ apart.", "The remaining notes are on the crystal's structure and ground state.", "The crystal's relaxation began in space group P1 with 6 atoms in the primitive cell, and ended within 0.03 Å of the higher symmetry of space group C2."]}, "run_times": {"this_property": ["HSE06 single point with band energies, 2 runs (3 atoms): 9 s (48 k-points, bands at 5 k-points) and 22 s (196 k-points, bands at 8 k-points) on 16 vCPUs.", "HSE06+SOC single point with band energies (3 atoms, 48 k-points, bands at 5 k-points): 3.4 min on 16 vCPUs (Intel Xeon).", "Together these used 63 vCPU-minutes."]}}